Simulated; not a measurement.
{"formula": "Ag2CuNiF6", "space_group": "P2_1/c", "property": "magnetic ground state among collinear orders", "method": {"name": "r²SCAN+U (U = 2.4 eV on Ni)", "program": "dft", "known_error": "On oxides and halides with a U in our tests, it told rightly whether a magnet has a net moment or is an antiferromagnet in 158 of 184, missed measured ordered moments by 0.3 μB on average, and gave an order to 10 of 11 that really have none. Its competing phases and elements may have used any of our builds. Put on one zero, their energies agreed within 0.13 meV per atom in nine of ten, but about one magnetic run in fifty ended in another state."}, "notes": ["The moments are spins alone, and a site's is that within a sphere whose radius is about 0.4 of its atom's shortest bond."], "caution": "Some of these results are doubtful; see the notes after them.", "structure": {"cell": {"a": 5.381, "b": 5.389, "c": 10.032, "beta": 122.65}, "sites": [["Ag", "4e", 0.2565, 0.0277, 0.75], ["Cu", "2a", 0, 0, 0], ["Ni", "2d", 0.5, 0, 0.5], ["F", "4e", 0.2112, 0.0123, 0.2686], ["F", "4e", 0.2195, 0.7034, 0.0292], ["F", "4e", 0.3262, 0.1914, 0.0299]], "relaxed_in": "r²SCAN+U (U = 2.4 eV on Ni)", "starting_structure": "a calculated one from the Alexandria database"}, "values": {"magnetic_order": "antiferromagnetic", "kind_of_order_is_decided_in_this_method": true, "net_moment_μB_per_formula_unit": 0.0, "site_moments_μB": {"Cu": [0.76, -0.76], "Ni": [1.72, -1.72]}, "list_of_orders": [{"order": "the ground state's order (spins opposed in all of the Cu–Ni pairs at 3.81 Å, none at 4.23 Å and none at 6.83 Å)", "energy_meV_per_magnetic_atom": -51}, {"order": "spins opposed in all of the Cu–Ni pairs at 3.81 Å, half at 4.23 Å and half at 6.83 Å", "energy_meV_per_magnetic_atom": -51}, {"order": "Cu opposed to Ni (spins opposed in all of the Cu–Ni pairs at 3.81 Å, all at 4.23 Å and all at 6.83 Å)", "energy_meV_per_magnetic_atom": -50}, {"order": "spins opposed in half of the Cu–Ni pairs at 3.81 Å, none at 4.23 Å and none at 6.83 Å", "energy_meV_per_magnetic_atom": -26}, {"order": "parallel spins", "energy_meV_per_magnetic_atom": 0}]}, "ground_state": {"method": "r²SCAN+U", "program": "dft", "energy_above_hull_meV_per_atom": 7}, "notes_on_the_results": {"notes": ["By their coarse meshes of k-points, the list's energies can be several meV off.", "Spins are opposed in all of the Cu–Ni pairs at 3.81 Å and in none at 4.22 Å. The spins form alternating (010) layers, 2.7 Å apart. The pairs that F bridges at over 140° are Cu–F–Ni at 3.81 Å (152°), all opposed; and Cu–F–Ni at 4.22 Å (163°), all parallel.", "This is the lowest state found from 20 collinear starts. The list's distances and energies, per Cu or Ni atom, are from rougher runs with fewer k-points, on the structure relaxed from parallel spins. With the two compared states relaxed and with the full k-points, this state lies 54 meV per Cu or Ni atom below parallel spins. In rougher runs, whose k-points may differ, another magnetic order lies only 1.6 meV per Cu or Ni atom above the one that is given, and has a gap in r²SCAN+U that is about 0.3 eV narrower. The list leaves out further states, from −26 up.", "The crystal has moments on Cu, which has no U, and in our tests on such compounds the gap in r²SCAN+U was typically a third of HSE06's."]}}